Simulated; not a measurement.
{"material": "amorphous Si₈₀B₂₀ oxynitride with 53% N", "nominal_atomic_percent": {"B": 7.99, "N": 31.82, "O": 28.21, "Si": 31.97}, "how_its_cells_were_made": "The learned potential PET-MAD-S 1.6 cooled 6 melts of about 100 atoms (starting temperature 4000 to 4300 K) at 110 to 120 K/ps, with its pressure corrected to DFT's, to 45% of their starting temperature, and then to 300 K in a few ps. VASP, in r²SCAN+rVV10 without spin, then relaxed each glass's atoms and volume at 0 K. Springs kept the hot anions from pairing. So fast a quench leaves more disorder than a real glass has, and the composition may really crystallise or unmix.", "caution": "Some of these results are doubtful; see the notes after them.", "cell": "Number 1 of 6. One cell's values scatter about the glass's.", "atoms_in_the_cell": {"B": 8, "N": 32, "O": 28, "Si": 32}, "structure": {"method": "A learned potential's quench, last relaxed in r²SCAN+rVV10 by our DFT code.", "cubic_cell_side_angstrom": 11.188, "positions_angstrom": {"B": [[2.42, 2.06, 1.43], [10.87, 5.05, 3.73], [6.3, 0.92, 6.36], [6.89, 6.9, 0.21], [0.11, 0.33, 3.33], [5.32, 5.11, 10.87], [1.23, 0.35, 5.64], [2.92, 9.46, 1.2]], "N": [[10.14, 9.23, 0.13], [10.17, 6.35, 3.76], [9.15, 9.92, 8.28], [6.61, 1.09, 4.97], [7.69, 2.73, 9.32], [1.53, 8.87, 1.15], [8.31, 2.77, 3.2], [1.18, 7.51, 5.1], [10.4, 3.98, 2.96], [2.85, 5.05, 7.62], [0.03, 0.43, 6.5], [8.15, 7.11, 0.28], [10.23, 3.07, 5.55], [4.08, 4.42, 10.65], [2.44, 2.22, 0.17], [6.02, 3.73, 4.28], [4.03, 0.43, 4.31], [1.24, 0.04, 4.22], [10.66, 5.96, 6.99], [10.14, 7.49, 9.49], [2.94, 2.76, 8.7], [2.72, 6.37, 0.71], [5.54, 6.49, 0.07], [3.41, 6.88, 9.58], [0.56, 3.41, 7.4], [10.47, 8.78, 6.5], [9.03, 3.84, 0.45], [3.61, 5.72, 4.61], [3.84, 2.97, 5.93], [0.83, 4.85, 4.7], [5.5, 5.25, 6.17], [4.04, 8.95, 0.59]], "O": [[7.69, 9.19, 5.89], [7.88, 7.82, 3.64], [6.0, 1.31, 2.63], [1.41, 4.78, 9.86], [10.29, 1.11, 3.74], [8.01, 5.59, 5.1], [6.25, 9.9, 3.69], [7.21, 1.02, 7.35], [8.36, 7.25, 7.55], [2.37, 0.71, 6.31], [2.38, 1.85, 2.71], [0.34, 10.01, 8.86], [3.01, 10.6, 2.03], [10.73, 8.85, 2.9], [5.62, 7.75, 4.93], [5.0, 0.65, 6.78], [6.46, 4.35, 10.53], [5.41, 3.55, 8.18], [11.01, 6.75, 0.84], [3.97, 7.43, 6.87], [1.53, 7.51, 7.74], [9.6, 1.89, 7.91], [7.69, 3.5, 6.63], [8.91, 5.08, 9.09], [1.38, 6.78, 2.89], [8.02, 5.37, 2.48], [5.06, 1.99, 10.29], [0.13, 11.13, 1.99]], "Si": [[3.91, 3.65, 7.55], [11.15, 4.47, 6.17], [1.37, 7.18, 1.22], [4.01, 7.47, 11.13], [2.69, 0.29, 3.3], [2.75, 5.51, 10.45], [6.88, 8.69, 4.56], [10.22, 9.25, 9.56], [5.67, 0.22, 3.82], [3.58, 2.74, 10.3], [6.07, 2.99, 9.55], [0.37, 7.45, 6.61], [3.82, 1.22, 5.82], [6.94, 4.51, 5.61], [8.33, 4.06, 10.23], [8.76, 8.75, 7.05], [8.47, 6.31, 3.7], [8.87, 4.02, 2.06], [10.7, 10.28, 7.45], [1.97, 6.1, 4.43], [9.77, 7.48, 0.0], [10.78, 2.08, 6.85], [8.06, 2.32, 7.74], [4.72, 6.67, 5.67], [0.02, 9.61, 1.45], [6.79, 2.31, 3.72], [4.56, 4.25, 5.03], [9.54, 6.37, 8.32], [2.97, 6.76, 7.97], [1.73, 3.96, 8.46], [9.85, 2.65, 3.94], [0.09, 7.62, 3.76]]}}, "density": {"method": "The volume that VASP's r²SCAN+rVV10 gave after the learned potential's quench.", "known_error": "It was 4% from the measured density (root mean square) in 45 oxide glasses and dense films.", "caution": "Some of these results are doubtful; see the notes after them.", "g_per_cm3": 2.23, "notes_on_the_results": {"caution": ["In this cell, 7.8% of the volume lies over 2.2 Å from any atom, where another cell of this glass has 0%. Such holes can put the density, the conductivity and the dielectric constants far under a dense film's."]}}, "thermal_conductivity": {"method": "Calculated by the harmonic theory of Allen and Feldman, in r²SCAN+rVV10 without spin, by our plane-wave PAW DFT code. That relaxed the cell's atoms again at its volume, to 0.003 eV/Å, and found its force constants by perturbation theory, at 500 eV and Γ. They were interpolated to 4×4×4 wavevectors, with the long-ranged forces of the Born charges. A mode's diffusivity sums its couplings to the others by the heat flux, and we gave that sum's delta function a Gaussian's standard deviation of 1.8 meV, which is four spacings of the lower half of the modes. The modes have Bose–Einstein statistics, and the structure is frozen at every temperature. Anharmonicity, the long free paths of sound waves, any electrons' heat and a film's interfaces are left out.", "known_error": "It usually reads low, and it failed its check on films. For about 55 bulk oxide glasses at room temperature, it gave a median 0.8 of the measured value, and 0.65 to 1.1 for eight in ten. About a quarter of those were measured as diffusivities, which we multiplied by our own heat capacities. For 19 oxide and nitride films the median was 0.8 too, but that range was 0.5 to 1.6, and it predicted the changes between one laboratory's films no better than assuming none. In–Zn and In–Ga–Zn oxides read 0.45 to 0.75, and no oxide of Hf or Zr could be checked. Other temperatures are nearly unchecked, and the cold values can be much lower still, as Si₃N₄'s was at 100 K.", "at_300_k_w_per_m_k": 0.762, "along_x_y_and_z_at_300_k_w_per_m_k": [0.908, 0.653, 0.723], "by_temperature_w_per_m_k": {"100 K": 0.322, "150 K": 0.478, "200 K": 0.598, "250 K": 0.69, "300 K": 0.762, "400 K": 0.863, "500 K": 0.927, "600 K": 0.97}}, "dielectric_response": {"method": "Perturbation theory in r²SCAN+rVV10 by our DFT code, on a shifted 2×2×2 mesh, with the ions' part from the harmonic modes at Γ. One soft mode can dominate that part in a cell.", "known_error": "These weren't themselves checked against measurements. In 356 oxide cells both constants were a median 2% above those of a method in VASP, whose static constant erred by about 25% against measured oxides. That one was 1.6 to 1.8 times too high for five of nine films with much La or Zr, and only 0.4 to 0.6 of the four highest measured constants, those of Nb₂O₅, SrTa₂O₆, LaLuO₃ and a bismuth borate.", "electronic_dielectric_constant": 2.7, "static_dielectric_constant": 4.64, "mean_born_charges_e": {"B": 1.97, "N": -2.02, "O": -1.73, "Si": 3.04}}, "notes_on_the_results": {"caution": ["In this cell, as last relaxed in r²SCAN+rVV10 by our DFT code, boron has only two neighbours within 2 Å at 2 of 8 sites. The learned potential's fast quench often leaves such atoms, which a real glass needn't have. In r²SCAN+rVV10, cells with them typically have a harmonic mode at 1,800 to 2,100 cm⁻¹, which cells without them lack."]}, "run_times": ["r²SCAN+rVV10 relaxation, perturbation theory with a field and Allen–Feldman sums in our DFT code (100 atoms): 460 s on 16 vCPUs (AMD EPYC)."]}